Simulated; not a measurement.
{"formula": "ScFeGa", "space_group": "C2/m", "property": "magnetic ground state among collinear orders", "method": {"name": "r²SCAN", "program": "dft", "known_error": "On metals of V to Ni other than oxides and halides in our tests, it told rightly whether a magnet has a net moment or is an antiferromagnet in 82 of 96, made strong magnets' net moments 14% too large on average, and gave moments to 13 of 22 that have no magnetic order. Its competing phases and elements may have used any of our builds. Put on one zero, their energies agreed within 0.13 meV per atom in nine of ten, but about one magnetic run in fifty ended in another state."}, "notes": ["The moments are spins alone, and a site's is that within a sphere whose radius is about 0.4 of its atom's shortest bond.", "The polarisation is averaged over about 0.1 eV.", "Moments that are too large can reverse the polarisation's sign, as they do in iron.", "r²SCAN puts the magnetic metals Cr, Fe and Co too low in energy beside many of their compounds, so one that has been made can seem unstable, most of all where that element is among its competing phases.", "In our tests r²SCAN made most magnetic metals' net moments too large, a few by over half. A weak moment can be several times too large, and even a large one may not be real."], "caution": "Some of these results are doubtful; see the notes after them.", "values": {"magnetic_order": "ferromagnetic", "kind_of_order_is_decided_in_this_method": false, "net_moment_μB_per_formula_unit": 1.82, "magnetisation_T": 0.42, "site_moments_μB": {"Sc": -0.33, "Fe": 2.52, "Ga": -0.04}, "spin_polarisation_at_fermi_level_percent": 3, "list_of_orders": [{"order": "parallel spins", "energy_meV_per_magnetic_atom": 0}, {"order": "spins opposed in none of the Fe–Fe pairs at 2.33 Å, none at 3.58 Å, all at 4.72 Å and all at 5.16 Å", "energy_meV_per_magnetic_atom": 13.8}, {"order": "spins opposed in none of the Fe–Fe pairs at 2.33 Å, half at 3.58 Å, half at 4.72 Å and none at 5.16 Å", "energy_meV_per_magnetic_atom": 16.1}, {"order": "spins opposed in none of the Fe–Fe pairs at 2.33 Å, 1/4 at 3.58 Å, 1/4 at 4.72 Å and none at 5.16 Å", "energy_meV_per_magnetic_atom": 25}, {"order": "spins opposed in all of the Fe–Fe pairs at 2.33 Å, none at 3.58 Å, all at 4.72 Å and none at 5.16 Å", "energy_meV_per_magnetic_atom": 111}]}, "structure": {"cell": {"a": 9.751, "b": 4.182, "c": 6.513, "beta": 131.27}, "sites": [["Sc", "4i", 0.0482, 0, 0.2941], ["Fe", "4i", 0.3478, 0, 0.9024], ["Ga", "4i", 0.3298, 0, 0.2777]], "relaxed_in": "r²SCAN", "starting_structure": "a guess, made by putting other elements into another crystal's structure, and relaxing or resizing it with learned potentials"}, "ground_state": {"method": "r²SCAN", "program": "dft", "energy_above_hull_meV_per_atom": 141}, "notes_on_the_results": {"notes": ["By their coarse meshes of k-points, the list's energies can be several meV off.", "Another structure of this formula, one built by analogy with a form of ScFeAl, in space group Amm2, lies 104 meV per atom below the crystal.", "The magnetic order is undecided, since the lowest states are too close to rank with confidence. One of them has opposed spins and no net moment, and the values are for another. The opposed moments on Sc are too small to count in the order's name, and over 0.5 μB they would make it ferrimagnetic.", "This is the lowest state found from 15 collinear starts. The list's distances and energies, per Fe, are from rougher runs with fewer k-points, on the structure relaxed from parallel spins. With the two compared states relaxed and with the full k-points, the best other state lies 0.9 meV per Fe higher. The list leaves out further states, from +26 up.", "The best other state, which lay at +13.8 meV per Fe in the rougher runs, has relaxed into a structure that differs from the ground state's by a strain of up to 2.0% and shifts of up to 0.05 Å. A start with parallel spins that is relaxed from there reaches no clearly lower form."]}}